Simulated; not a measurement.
{"title": "The binding of Rh–F pairs in Cu", "host": {"structure": "face-centred cubic", "space_group": "Fm-3m (225)", "sites_in_the_supercell": 108, "its_shortest_side_Å": 10.7}, "method": "Plane-wave PAW DFT in VASP 6.6.1, at 0 K and with no zero-point energy, in one periodic supercell of the ideal crystal. The learned potential PET-MAD proposed starts, and r²SCAN relaxed them. PBEsol and RPBE are single points on those structures, scaled to each one's own volume, and might themselves prefer others. All three share r²SCAN's corrections for a denser k-mesh and for elastic images. Relaxations were at a fixed lattice, at 420 eV on a 2×2×2 shifted mesh. The pairs' began shaken, and any symmetry that they nearly ended with was then made exact. The guests' values are from final single points at 500 eV, on a 4×4×4 shifted mesh, with Gaussian smearing of 0.2 eV extrapolated to none. The denser mesh is 6×6×6 shifted, with r²SCAN's density held, so VASP warns of its stress and forces, which aren't used. The potential relaxed 27 placings of the pair, and r²SCAN 4 of those: the nearest few, and the potential's lowest. So a lower form, or a bound one further apart, can have been missed. Sites are compared without the correction for images, with a replaced atom going to the bulk. Alone, Rh was relaxed with spin. No lone moment over 0.15 μB lasted, and the pairs ran without spin. A run with spin began with a few cycles of PBEsol+U, which aren't meant to converge, so that its moments started full. No value has a U.", "definitions": "A binding energy is the total energy of the two lone guests' cells, less that of the pair's cell and the perfect one, so it's positive where they attract. It's corrected for each cell's elastic energy with its periodic images, by point dipoles in an anisotropic continuum, from r²SCAN's stresses and stiffness in all three methods. Each guest is on the site that r²SCAN found lowest for it alone, of those listed as tried, and may shift in a pair. Only the lowest place of each sort is given, and another, such as a second kind of void, can lie within 0.03 eV. The host lacks only the atoms that the guests replace. No further vacancy, antisite or third guest takes part, and nothing precipitates, though any of those may lie far lower. Spins are collinear, with no spin–orbit coupling. A relaxation volume is that by which the free crystal would swell, and a moment is that in the atom's own sphere. A guest's neighbours are the host's atoms up to 0.35 Å beyond its nearest. A lone guest's offset of under 0.1 Å from its site may only be left from a shaken start.", "lab_check": "Pairs of two substitutional guests narrowly missed one of our marks against measurements. For five first-neighbour pairs of In in Cu and Ag, measured by perturbed angular correlation (tabulated by Baumvol et al., Phys. Rev. B 22, 5115), r²SCAN's mean error is 0.032 eV, or 29% of their mean binding, where the mark was 30%. But its mean error in their differences is 78% of the mean difference, where the mark was 70%. The sign is right in those five, and in five of six others of In in Ag (measured by Sternik and Królas). The sixth, In–Mn, attracts in the lab, while r²SCAN finds next to no binding. No other host, and no non-metal guest, was checked.", "known_errors": "The cell's size is probably the largest error. Going from 108 to 256 atoms moved r²SCAN's binding energy of the closest pair by 0.004 eV (2%) for Al–Al in Cu and 0.005 (10%) for Cu–Cu in Al, but by 0.08 (48%) for Ti–O in Al, whose greatest fell by 0.06 (60%). So one of under about 0.1 eV may be the cell's, even where the methods agree. Relaxing at the coarser settings can leave 0.02 eV, which is 20% of a weak binding of 0.1 eV. In five cases, denser meshes moved r²SCAN's by up to 0.024 eV (at most 14% of a case's largest), and the other two methods', with the shared correction, by up to 0.04 (at most 42%). In two, a higher cutoff with harder datasets moved them by up to 0.008 eV (5%). Those tests moved a lone guest's relaxation volume by up to 1.3 Å³ (20%). A harder search with the same potential, from another seed, found no lower pair in 6 of 6 cases. All these tests were in Al or Cu, but for one of the self-consistent mesh in Mo. Halving the smearing moves a binding energy by 0.005 eV on average (5% of a weak one), and by up to 0.025. No second code has repeated these values.", "host's_volume_per_atom_Å³": {"r²SCAN": 11.39, "PBEsol": 11.31, "RPBE": 12.41}, "lone_guests_in_r²SCAN": {"Rh": {"site": "in place of Cu", "neighbours_Å": "12 Cu at 2.56", "off_its_site_Å": 0.0, "Bader_charge": -0.43, "moment_μB": 0.0, "relaxation_volume_Å³": 3.2, "principal_elastic_dipoles_eV": [3.2, 3.2, 3.2]}, "F": {"site": "in place of Cu", "other_sites_tried_eV_above_it": {"between the sites": 0.93}, "neighbours_Å": "1 Cu at 2.26, 2 Cu at 2.35, 1 Cu at 2.45, 2 Cu at 2.49", "off_its_site_Å": 0.36, "Bader_charge": -0.75, "relaxation_volume_Å³": 0.9, "principal_elastic_dipoles_eV": [0.8, 0.9, 1.0]}}, "pairs": [{"distance_Å": 2.93, "binding_energy_eV": {"r²SCAN": -0.101, "PBEsol": -0.12, "RPBE": -0.136}, "of_which_the_corrections_eV": {"for_images": 0.001, "to_the_densest_mesh": -0.013}, "r²SCAN": {"their_sites'_distance_Å": 2.53, "shared_neighbours": 0, "change_in_relaxation_volume_Å³": -0.2, "host's_largest_move_Å": 0.08, "Rh": {"neighbours_Å": "6 Cu at 2.55, 1 Cu at 2.56, 4 Cu at 2.58", "off_its_site_Å": 0.03, "Bader_charge": -0.38}, "F": {"neighbours_Å": "1 Cu at 2.17, 1 Cu at 2.33, 1 Cu at 2.37, 1 Cu at 2.39, 1 Cu at 2.43", "off_its_site_Å": 0.44, "Bader_charge": -0.75}}}, {"distance_Å": 2.97, "binding_energy_eV": {"r²SCAN": -0.105, "PBEsol": -0.136, "RPBE": -0.144}, "of_which_the_corrections_eV": {"for_images": 0.002, "to_the_densest_mesh": -0.012}, "r²SCAN": {"their_sites'_distance_Å": 2.53, "shared_neighbours": 0, "change_in_relaxation_volume_Å³": 0.2, "host's_largest_move_Å": 0.09, "Rh": {"neighbours_Å": "4 Cu at 2.55, 2 Cu at 2.56, 2 Cu at 2.57, 3 Cu at 2.58", "off_its_site_Å": 0.04, "Bader_charge": -0.38}, "F": {"neighbours_Å": "1 Cu at 2.18, 1 Cu at 2.21, 1 Cu at 2.27, 1 Cu at 2.29", "off_its_site_Å": 0.57, "Bader_charge": -0.75}}}, {"distance_Å": 4.02, "binding_energy_eV": {"r²SCAN": 0.021, "PBEsol": 0.005, "RPBE": 0.006}, "of_which_the_corrections_eV": {"for_images": 0.001, "to_the_densest_mesh": -0.012}, "r²SCAN": {"their_sites'_distance_Å": 3.57, "shared_neighbours": 0, "change_in_relaxation_volume_Å³": 0.2, "host's_largest_move_Å": 0.08, "Rh": {"neighbours_Å": "4 Cu at 2.55, 8 Cu at 2.56", "off_its_site_Å": 0.0, "Bader_charge": -0.45}, "F": {"neighbours_Å": "1 Cu at 2.22, 2 Cu at 2.29, 1 Cu at 2.37, 2 Cu at 2.53", "off_its_site_Å": 0.46, "Bader_charge": -0.75}}}, {"distance_Å": 4.33, "binding_energy_eV": {"r²SCAN": 0.017, "PBEsol": 0.013, "RPBE": 0.007}, "of_which_the_corrections_eV": {"for_images": 0.001, "to_the_densest_mesh": -0.015}, "r²SCAN": {"their_sites'_distance_Å": 4.37, "shared_neighbours": 1, "change_in_relaxation_volume_Å³": 0.0, "host's_largest_move_Å": 0.06, "Rh": {"neighbours_Å": "1 Cu at 2.54, 2 Cu at 2.55, 5 Cu at 2.56, 4 Cu at 2.57", "off_its_site_Å": 0.01, "Bader_charge": -0.42}, "F": {"neighbours_Å": "1 Cu at 2.22, 1 Cu at 2.28, 1 Cu at 2.38, 1 Cu at 2.41, 1 Cu at 2.45, 1 Cu at 2.54", "off_its_site_Å": 0.41, "Bader_charge": -0.75}}}], "greatest_binding_energy_of_these_eV": {"r²SCAN": 0.021, "PBEsol": 0.013, "RPBE": 0.007}, "the_methods'_agreement": {"the_closest_form": "repels in r²SCAN, PBEsol and RPBE", "each_method's_lowest_form": "attracts in r²SCAN; is within 0.02 eV of no binding in PBEsol and RPBE", "methods_that_prefer_another_form_than_r²SCAN's_by_over_0.02_eV": "none"}, "pairing_constant": {"about": "The number of pairs over the product of the lone guests' numbers, all three counted per host atom, in a dilute solution at equilibrium. It's summed over the listed forms that bind, each by its number of orientations, and has no vibrational or magnetic entropy, so it's good only to an order of magnitude at best. It's less sure where a lone guest rattles on its site, as F does in Cu, whose 24 orientations could as well count as one. The guests may not move fast enough to reach it.", "log10_at_100_°C": {"r²SCAN": 0.6, "PBEsol": 0.5, "RPBE": 0.4}, "log10_at_400_°C": {"r²SCAN": 0.5, "PBEsol": 0.4, "RPBE": 0.4}}, "atoms_near_r²SCAN's_lowest_pair_Å": "Rh 0.00 0.00 0.00; F -4.02 0.00 -0.12; Cu -5.41 0.00 -1.85; Cu -5.39 1.83 0.00; Cu -5.39 -1.83 0.00; Cu -5.38 0.00 1.83; Cu -3.57 1.82 -1.82; Cu -3.57 -1.82 -1.82; Cu -1.80 1.81 0.00; Cu -1.80 -1.81 0.00; Cu -1.79 0.00 -1.82; Cu -1.80 0.00 1.81; Cu 1.80 0.00 1.82; Cu 0.00 1.81 1.81; Cu 0.00 -1.81 1.81; Cu 1.80 1.82 0.00; Cu 1.80 -1.82 0.00; Cu 1.80 0.00 -1.82; Cu 0.00 1.81 -1.81; Cu 0.00 -1.81 -1.81; Cu -3.57 1.81 1.81; Cu -3.57 -1.81 1.81; Cu -7.17 0.00 0.00", "run_times": ["a reference's energy against its size, by r²SCAN in VASP (1 atoms): 138 s on 32 vCPUs (AMD EPYC).", "a reference's energy against its size, by PBEsol in VASP (1 atoms): 50 s on 32 vCPUs (AMD EPYC).", "a reference's energy against its size, by RPBE in VASP (1 atoms): 55 s on 32 vCPUs (AMD EPYC).", "a relaxation by r²SCAN at the quick settings, in VASP, 10 runs (108 to 109 atoms): 539 to 4,274 s each on 32 vCPUs (AMD EPYC, Intel Xeon).", "the strained host, for its stiffness, by r²SCAN in VASP, 6 runs (1 atoms): 391 to 592 s each on 32 vCPUs (AMD EPYC).", "tests of the perfect cell for a distortion and a moment, by r²SCAN in VASP (108 atoms): 4,659 s on 32 vCPUs (AMD EPYC).", "a single point by r²SCAN at the final settings, and on a denser mesh with its density held, in VASP, 10 runs (108 to 109 atoms): 1,331 to 24,079 s each on 32 vCPUs (AMD EPYC, Intel Xeon).", "a search with the learned potential PET-MAD, 6 runs: 43 to 128 s each on 8 vCPUs (AMD EPYC, Intel Xeon).", "a single point by PBEsol at the final settings, in VASP, 7 runs (108 atoms): 366 to 9,065 s each on 32 vCPUs (AMD EPYC, Intel Xeon).", "a single point by RPBE at the final settings, in VASP, 7 runs (108 atoms): 449 to 5,399 s each on 32 vCPUs (AMD EPYC, Intel Xeon)."]}